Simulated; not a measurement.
{"formula": "Pu2Br2Cl3", "space_group": "C2/m", "property": "refractive index and optical absorption", "method": {"name": "r²SCAN+rVV10 by independent particles, moved to HSE06's gap, without excitons, local fields, phonons or spin–orbit coupling", "program": "dft", "known_error": "We have no test on magnets, and in our tests on 54 other crystals with direct gaps over 1.2 eV, it missed the refractive index measured below the gap by 3% on average."}, "notes": ["Spin–orbit coupling, which is left out, splits a partly filled f shell, and may change the gap and this spectrum markedly.", "The onsets share the error of HSE06's gap. We have no test on such magnets, and in our tests on four magnetic dioxides of actinides HSE06 missed the measured gap by 0.3 eV on average.", "Coordinates of k are in the reciprocal axes of the conventional cell.", "The remaining notes are on the crystal's structure and ground state.", "A partly filled 5f shell has several states in r²SCAN, and a calculation can end in one that is up to 0.1 eV per atom above the lowest, with another gap and another ranking of the magnetic orders. In our tests, r²SCAN put plutonium's dihalides, Pu₂Cl₅ and Pu₂Br₅ 50 to 150 meV per atom below mixtures of the metal and the trihalide. That is doubtful, since a study of the phase diagram of Pu and PuCl₃ found no lower chloride (Los Alamos report LADC-5728).", "r²SCAN puts the filled 5f levels of plutonium too high and the empty ones too low, so the real gap may be much wider than r²SCAN's, as it was by 1.5 to 2 eV in our tests of three dioxides.", "r²SCAN+rVV10 can choose the wrong magnetic order, or give one to a crystal that really has none."], "caution": "Some of these results are doubtful; see the notes after them.", "values": {"refractive_index_at_long_wavelengths": 2.78, "electronic_permittivity": 7.71, "refractive_index_at_589_nm": 2.14, "refractive_index_at_589_nm_by_polarisation": {"at 52° from c": 1.81, "at 31° from a": 2.28, "along b": 2.3}, "birefringence_at_long_wavelengths": 1.342, "birefringence_at_589_nm": 0.49, "abbe_number": null, "onset_of_direct_absorption_at_1_per_μm_eV": 0.71, "onset_above_band_gap_eV": 0.01, "onset_of_direct_absorption_at_10_per_μm_eV": 0.72, "direct_absorption_at_589_nm_per_μm": 1.3, "efficiency_of_an_ideal_solar_cell_0.5_μm_thick_by_direct_absorption_percent": 19.4}, "structure": {"cell": {"a": 11.024, "b": 4.336, "c": 7.934, "beta": 110.64}, "sites": [["Pu", "4i", 0.3433, 0, 0.7808], ["Br", "4i", 0.3496, 0, 0.1859], ["Cl", "2a", 0, 0, 0], ["Cl", "4i", 0.1302, 0, 0.4413]], "relaxed_in": "r²SCAN+rVV10", "starting_structure": "a calculated one from the Alexandria database"}, "ground_state": {"method": "r²SCAN+rVV10", "program": "dft", "energy_above_hull_meV_per_atom": 0, "magnetic_order": "ferromagnetic"}, "notes_on_the_results": {"notes": ["Every transition is moved up by 0.41 eV, which makes the least direct gap 0.71 eV, as in HSE06. That is also its band gap, to within 0.02 eV.", "The transition across r²SCAN+rVV10's least direct gap, at the zone-boundary point k = (0.5, 0.5, 0), is weak: its Kane energy 2|p|²/m is 0.03 eV, as a mean over polarisations. No transition at that point up to 3.0 eV higher has a mean Kane energy of 1 eV. But absorption is strong just above that gap, so the transition across the least direct gap doesn't describe the edge.", "Some polarisation reaches 1 per μm at 0.71 eV, and at 0.81 eV all of them do, a spread of 0.11 eV. The first polarisation lies at 54° from c and the last at 33° from c, 87° apart.", "Up to 8 eV, the mean ε₂, smoothed by 0.1 eV, has peaks of 10 at 0.8 eV and 1.6 at 4.2 eV.", "Light of 589 nm lies above the direct gap, so the index there is the real part of a complex one, which we haven't tested and which can change fast with the wavelength. The mean index rises by 0.1474 from 656 to 486 nm, for an Abbe number of 7.8, which doesn't count, since the crystal absorbs at or near those wavelengths.", "Sunlight (AM1.5G) offers 60.6 mA/cm² above the band gap of 0.70 eV, of which a film 500 nm thick on a mirror, with no reflection at its front, absorbs 50.0. With only the radiative loss of a perfect absorber with that gap, a film's efficiency would be 19.4%. That is as uncertain as the absorption near the edge.", "The shift exceeds the gap that it corrects, so the strength of the absorption near the edge is uncertain. Where that absorption is strong, the index is uncertain too, even at long wavelengths. In a magnet one shift for all transitions is crude, and those within an ion's own shell, which colour many such crystals, are missing. With Pu, spin–orbit coupling could lower the edge by anything from almost nothing to about 1.2 eV, and no value from this spectrum is corrected for that. If p, d or f levels of Pu form a band edge, spin–orbit coupling mixes them, which can brighten a weak or forbidden transition, though not one that parity forbids, and can shrink the spread between polarisations. r²SCAN+rVV10 misplaces the f levels of Pu, so the transitions from or to them are unreliable.", "The remaining notes are on the crystal's structure and ground state.", "The ground state's moments on plutonium are the spins alone, without the orbital moments that spin–orbit coupling brings. The real moments on plutonium, and their order, may be quite different, or they may vanish."]}, "run_times": {"this_property": ["HSE06 single point with band energies, 3 runs (7 atoms, 36 k-points, spin-polarised): from 4.1 min to 28 min (both of those: bands at 4 k-points) on 16 vCPUs (Intel Xeon), summing to 37 min.", "PBEsol+U single point, 2 runs (7 atoms, 16 k-points, spin-polarised): 22 to 40 s each on 4 vCPUs (Intel Xeon).", "PBEsol+U search for the lowest filling of the orbitals (7 atoms, 16 k-points, spin-polarised, light settings): 3.2 min on 4 vCPUs (Intel Xeon).", "r²SCAN+rVV10 single point with independent-particle optics, 2 runs (7 atoms, 240 k-points, spin-polarised): 65 s (1 k-point for the optics, 34 empty bands) and 3.9 min (57 empty bands, k·p interpolation between the k-points) on 16 vCPUs (Intel Xeon).", "Together these used 12 vCPU-hours."]}}